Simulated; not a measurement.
{"series": "The ions of ZrF2Clₙ, in the gas", "what_changes": "the number of Cl ligands, n", "about": "These values are gathered from the members' own records, and the series may have further members that aren't given here. A pair of members is compared in the methods that have both. The methods disagree on it if two put it in opposite orders, each by more than any stated margin, and it's otherwise too close to tell if one is within that margin. Signs are counted likewise. A percentage is null where the mean size is within the margin. Agreement between methods doesn't show that they're right.", "quantities": [{"quantity": "the vertical ionisation energy, in eV", "methods_and_checks": ["Single points in PySCF, in a triple-zeta basis with diffuse functions (quadruple zeta for CCSD(T)), on ωB97X-D3(BJ) structures, with a shared spin–orbit shift and, unless the value is vertical, zero-point energy. A member may never have been made. The check that follows covers only the members that are marked as within it. On 24 measured vertical ionisation energies of transition metals' compounds (d⁰ and d¹⁰ halides and oxides, metallocenes and two carbonyls), ωB97M-V is off by a mean of 0.22 eV (2.3%), which passes the limit of 5% that was set beforehand, as do its trends."], "members": [{"member": "ZrF2Cl", "note": "It's within the check.", "ωB97M-V": 8.15, "PBE0-D3(BJ)": 8.19, "r²SCAN-D4": 8.12, "B2GP-PLYP-D3(BJ)": 8.16, "CCSD(T)": 8.17}, {"member": "ZrF2Cl2", "note": "It's within the check.", "ωB97M-V": 12.24, "PBE0-D3(BJ)": 11.88, "r²SCAN-D4": 11.69, "B2GP-PLYP-D3(BJ)": 12.13, "CCSD(T)": 12.3}], "agreement": {"margin": 0.05, "all methods": {"on_each_member's_sign": {"agree": 2, "disagree": 0}, "on_each_pair's_order": {"agree": 1, "disagree": 0}}, "PBE0-D3(BJ) against ωB97M-V": {"on_each_member's_sign": {"agree": 2, "disagree": 0}, "on_each_pair's_order": {"agree": 1, "disagree": 0}, "mean_difference": -0.16, "mean_absolute_difference_as_percent_of_the_mean_size": 2.0, "mean_absolute_difference_in_changes_between_members_as_percent_of_their_mean_size": 9.8}, "r²SCAN-D4 against ωB97M-V": {"on_each_member's_sign": {"agree": 2, "disagree": 0}, "on_each_pair's_order": {"agree": 1, "disagree": 0}, "mean_difference": -0.29, "mean_absolute_difference_as_percent_of_the_mean_size": 2.8, "mean_absolute_difference_in_changes_between_members_as_percent_of_their_mean_size": 12.7}, "B2GP-PLYP-D3(BJ) against ωB97M-V": {"on_each_member's_sign": {"agree": 2, "disagree": 0}, "on_each_pair's_order": {"agree": 1, "disagree": 0}, "mean_difference": -0.05, "mean_absolute_difference_as_percent_of_the_mean_size": 0.6, "mean_absolute_difference_in_changes_between_members_as_percent_of_their_mean_size": 2.9}, "CCSD(T) against ωB97M-V": {"on_each_member's_sign": {"agree": 2, "disagree": 0}, "on_each_pair's_order": {"agree": 1, "disagree": 0}, "mean_difference": 0.04, "mean_absolute_difference_as_percent_of_the_mean_size": 0.4, "mean_absolute_difference_in_changes_between_members_as_percent_of_their_mean_size": 1.0}}}, {"quantity": "the adiabatic ionisation energy, in eV", "methods_and_checks": ["Single points in PySCF, in a triple-zeta basis with diffuse functions (quadruple zeta for CCSD(T)), on ωB97X-D3(BJ) structures, with a shared spin–orbit shift and, unless the value is vertical, zero-point energy. A member may never have been made. Each ion has the lowest form that any start reached. Other isomers weren't searched for, and may lie lower. The check that follows covers only the members that are marked as within it. On 23 measured adiabatic ionisation energies of transition metals' compounds (small oxides, carbonyls, Cp compounds and three monofluorides), ωB97M-V is off by a mean of 0.22 eV (2.9%), which passes the limit of 5% that was set beforehand, as do its trends."], "members": [{"member": "ZrF2Cl", "ωB97M-V": 7.91, "PBE0-D3(BJ)": 7.9, "r²SCAN-D4": 7.85, "B2GP-PLYP-D3(BJ)": 7.93, "CCSD(T)": 7.95}, {"member": "ZrF2Cl2", "ωB97M-V": 11.39, "PBE0-D3(BJ)": 11.23, "r²SCAN-D4": 11.2, "B2GP-PLYP-D3(BJ)": 11.42, "CCSD(T)": 11.52}], "agreement": {"margin": 0.05, "all methods": {"on_each_member's_sign": {"agree": 2, "disagree": 0}, "on_each_pair's_order": {"agree": 1, "disagree": 0}}, "PBE0-D3(BJ) against ωB97M-V": {"on_each_member's_sign": {"agree": 2, "disagree": 0}, "on_each_pair's_order": {"agree": 1, "disagree": 0}, "mean_difference": -0.085, "mean_absolute_difference_as_percent_of_the_mean_size": 0.9, "mean_absolute_difference_in_changes_between_members_as_percent_of_their_mean_size": 4.3}, "r²SCAN-D4 against ωB97M-V": {"on_each_member's_sign": {"agree": 2, "disagree": 0}, "on_each_pair's_order": {"agree": 1, "disagree": 0}, "mean_difference": -0.125, "mean_absolute_difference_as_percent_of_the_mean_size": 1.3, "mean_absolute_difference_in_changes_between_members_as_percent_of_their_mean_size": 3.7}, "B2GP-PLYP-D3(BJ) against ωB97M-V": {"on_each_member's_sign": {"agree": 2, "disagree": 0}, "on_each_pair's_order": {"agree": 1, "disagree": 0}, "mean_difference": 0.025, "mean_absolute_difference_as_percent_of_the_mean_size": 0.3, "mean_absolute_difference_in_changes_between_members_as_percent_of_their_mean_size": 0.3}, "CCSD(T) against ωB97M-V": {"on_each_member's_sign": {"agree": 2, "disagree": 0}, "on_each_pair's_order": {"agree": 1, "disagree": 0}, "mean_difference": 0.085, "mean_absolute_difference_as_percent_of_the_mean_size": 0.9, "mean_absolute_difference_in_changes_between_members_as_percent_of_their_mean_size": 2.6}}}, {"quantity": "the adiabatic electron affinity, in eV", "methods_and_checks": ["Single points in PySCF, in a triple-zeta basis with diffuse functions (quadruple zeta for CCSD(T)), on ωB97X-D3(BJ) structures, with a shared spin–orbit shift and, unless the value is vertical, zero-point energy. A member may never have been made. Each ion has the lowest form that any start reached. Other isomers weren't searched for, and may lie lower. The check that follows covers only the members that are marked as within it. On 36 measured adiabatic electron affinities of transition metals' compounds (mostly oxides and carbonyls, with only two halides), ωB97M-V is off by a mean of 0.20 eV (9.8%), which passes the limit of 12% that was set beforehand, as do its trends."], "members": [{"member": "ZrF2Cl", "ωB97M-V": 1.15, "PBE0-D3(BJ)": 1.01, "r²SCAN-D4": 0.94, "B2GP-PLYP-D3(BJ)": 1.13, "CCSD(T)": 1.24}, {"member": "ZrF2Cl2", "ωB97M-V": 1.2, "PBE0-D3(BJ)": 1.14, "r²SCAN-D4": 1.12, "B2GP-PLYP-D3(BJ)": 1.12, "CCSD(T)": 1.14}], "agreement": {"margin": 0.05, "all methods": {"on_each_member's_sign": {"agree": 2, "disagree": 0}, "on_each_pair's_order": {"agree": 0, "disagree": 1}}, "PBE0-D3(BJ) against ωB97M-V": {"on_each_member's_sign": {"agree": 2, "disagree": 0}, "on_each_pair's_order": {"agree": 0, "disagree": 0, "too_close_to_tell": 1}, "mean_difference": -0.1, "mean_absolute_difference_as_percent_of_the_mean_size": 8.5, "mean_absolute_difference_in_changes_between_members_as_percent_of_their_mean_size": 160.0}, "r²SCAN-D4 against ωB97M-V": {"on_each_member's_sign": {"agree": 2, "disagree": 0}, "on_each_pair's_order": {"agree": 0, "disagree": 0, "too_close_to_tell": 1}, "mean_difference": -0.145, "mean_absolute_difference_as_percent_of_the_mean_size": 12.3, "mean_absolute_difference_in_changes_between_members_as_percent_of_their_mean_size": 260.0}, "B2GP-PLYP-D3(BJ) against ωB97M-V": {"on_each_member's_sign": {"agree": 2, "disagree": 0}, "on_each_pair's_order": {"agree": 0, "disagree": 0, "too_close_to_tell": 1}, "mean_difference": -0.05, "mean_absolute_difference_as_percent_of_the_mean_size": 4.3, "mean_absolute_difference_in_changes_between_members_as_percent_of_their_mean_size": 120.0}, "CCSD(T) against ωB97M-V": {"on_each_member's_sign": {"agree": 2, "disagree": 0}, "on_each_pair's_order": {"agree": 0, "disagree": 0, "too_close_to_tell": 1}, "mean_difference": 0.015, "mean_absolute_difference_as_percent_of_the_mean_size": 6.4, "mean_absolute_difference_in_changes_between_members_as_percent_of_their_mean_size": 300.0}}}, {"quantity": "the peak of the total cross section for ionisation by electrons, in Å²", "methods_and_checks": ["The binary-encounter-Bethe (BEB) model, on PySCF's Hartree–Fock orbitals with its threshold moved to DFT's ionisation energy, or on G₀W₀'s levels from ωB97X-D3(BJ). Both have core potentials beyond Ne. On 1 measured peak cross section of a transition metal's compound, BEB on Hartree–Fock's levels is off by 0.30 Å² (2.0%), but that is too few to judge."], "members": [{"member": "ZrF2Cl", "BEB on Hartree–Fock's levels": 8.61, "BEB on G₀W₀'s levels": 9.96}, {"member": "ZrF2Cl2", "BEB on Hartree–Fock's levels": 10.7, "BEB on G₀W₀'s levels": 12.4}], "agreement": {"BEB on G₀W₀'s levels against BEB on Hartree–Fock's levels": {"on_each_member's_sign": {"agree": 2, "disagree": 0}, "on_each_pair's_order": {"agree": 1, "disagree": 0}, "mean_difference": 1.53, "mean_absolute_difference_as_percent_of_the_mean_size": 15.8, "mean_absolute_difference_in_changes_between_members_as_percent_of_their_mean_size": 16.7}}}, {"quantity": "the mean static electronic polarisability, in Å³", "methods_and_checks": ["ωB97M-V without its VV10 term, in PySCF, with all electrons in x2c-TZVPPall and diffuse functions. The polarisability is the electronic part alone, from the dipole in small static fields. The check that follows covers only the members that are marked as within it. On 16 measured polarisabilities (of hydrides, halides, three metallocenes and OsO4), ωB97M-V is off by a mean of 0.31 Å³ (3.6%), which passes the limit of 6% that was set beforehand, as do its trends."], "members": [{"member": "ZrF2Cl", "ωB97M-V": 8.51}, {"member": "ZrF2Cl2", "ωB97M-V": 9.7}]}]}